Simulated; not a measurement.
{"formula": "Ca6SnO8", "space_group": "Fm-3m", "property": "point defect", "of": {"defect": "interstitial H"}, "method": {"name": "r²SCAN supercell at one k-point, searched from several starting structures in PBEsol, corrected for its size, and set against HSE06's band edges", "program": "VASP 6.6.1, with our DFT code for the band edges and the permittivity, and pydefect 0.10.1 for the correction", "known_error": "This sort of defect wasn't checked systematically, but donors' levels deeper than 0.1 eV were 0.4 eV from measured ones on average, and anion vacancies' 0.6 eV; formation energies were 0.5 eV off for Schottky and Frenkel pairs, nearly all in halides, and a like calculation of neutral oxygen vacancies was 0.8 eV off."}, "notes": ["Charges from +1 to −1 were calculated, in a supercell of 60 atoms whose images lie 9.5 Å apart. There, at one mean-value k-point, away from Γ, VASP relaxed eleven defect structures with PBEsol, and then, with r²SCAN, the best at each charge that the defect held. A relaxation stops, often at its first step in the second functional, once it is predicted to gain under 4 meV more in the first or 8 meV in the second, and that gain is counted. One that runs out of steps may have up to 50 meV left. The size correction (after Kumagai and Oba) uses a static permittivity of 11.1.", "Only its likeliest places were calculated, so a lower one may have been missed. Only the nearest neighbours are listed, so longer bonds may be left out. HSE06 often makes so wide a gap too narrow, by a few tenths of an eV or, in the widest, by over 2 eV, so levels may lie further from one edge or both than is given, and one just inside the true gap may be missed. The edges' error also passes into the formation energies of charged states, and of those with a shallow or localised carrier.", "The remaining notes are on the crystal's structure and ground state.", "The gap in r²SCAN is typically 20 to 30% too narrow, by our tests."], "structure": {"cell": {"a": 9.521}, "sites": [["Ca", "24d", 0, 0.25, 0.25], ["Sn", "4a", 0, 0, 0], ["O", "8c", 0.25, 0.25, 0.25], ["O", "24e", 0.2208, 0, 0]], "relaxed_in": "r²SCAN", "starting_structure": "a calculated one, made by putting other elements into a structure from the Materials Project or the Crystallography Open Database and relaxing it with the learned potential PET-OMat"}, "values": {"host_band_gap_eV": 4.9, "stable_charges": [1, -1], "transition_levels": [{"charges": "+1/-1", "above_valence_band_eV": 3.94, "below_conduction_band_eV": 0.97}], "formation_energy_with_fermi_level_at_valence_band_top_eV": {"+1": -2.09, "0": 1.97, "-1": 5.79}, "formation_energy_with_fermi_level_in_mid_gap_eV": 0.37, "growth_for_these_energies": {"favours_the_defect": "most", "chemical_potentials_from_elements_at_0_K_eV": {"H": -0.71}, "in_equilibrium_with": ["H₂ gas at 1000 K and 1 bar"]}, "capture_of_a_carrier": {"charge_before": -1, "captures": "hole", "zero_phonon_line_eV": 3.82, "relaxation_energy_eV": 1.1, "mean_phonon_energy_meV": 49, "huang_rhys_factor": 22.7, "classical_barrier_to_nonradiative_capture_eV": 1.66, "emission_peak_if_radiative_eV": 2.71, "emission_width_at_300_K_eV": 0.64}}, "ground_state": {"method": "r²SCAN", "program": "our DFT code", "energy_above_hull_meV_per_atom": 14, "magnetic_order": "none"}, "notes_on_the_results": {"notes": ["Aligned by the mean electrostatic potential, HSE06's valence-band top lies 0.73 eV below r²SCAN's, and its conduction-band bottom 0.29 eV above r²SCAN's, whose gap is 3.89 eV with the supercell's settings. These values leave out spin–orbit coupling, which hardly changes the ground state's gap. Unless it is said below, a deep level stays put while those edges move, so its depth changes by that edge's shift.", "The level (+1/−1) takes more than one electron at once (negative U), and there the charge 0 lies 0.12 eV higher.", "At a charge of +1, it has 1 O at 0.96 Å. At a charge of −1, it has 1 O at 0.97 Å, and one O atom has moved 1.1 Å towards it.", "At a charge of −1 the defect can capture a hole from the valence-band top, which frees 3.82 eV. The atoms then move, by 2.1 amu^½ Å in mass-weighted distance, and give 1.10 eV to phonons, so the emission peaks at 2.71 eV. Of that relaxation, 0.31 eV is the correction for the cell's size, mostly for the ions' polarisation beyond it. The motion and its forces are only those within the cell. By the forces that set off that motion, the phonons' mean energy is 49 meV, and so the Huang–Rhys factor is 23. That makes the band 0.55 eV wide at half its height in the cold, and 0.64 eV at 300 K. The two states' parabolas cross 1.7 eV up, which is the classical barrier to capture without light. Any error in HSE06's gap passes into these energies. This capture is at the level (0/−1), 3.82 eV above the valence-band top and 1.09 eV below the conduction-band bottom. That isn't among the levels above, since the state at a charge of 0 misses being stable by 0.12 eV where it comes nearest. In that state, with one unpaired electron and 36% of the atoms' spin on one Sn, it has 1 O at 0.98 Å, and one O atom has moved 0.9 Å towards it. Stiff modes rule the phonons' mean energy, so the Huang–Rhys factor is a lower bound. The hole is taken from its band's edge, though by this method it first traps itself in this crystal, by 0.58 eV, which would lower the zero-phonon line by as much. In our tests in GaN, this method's emission peaks were 0.15 to 0.9 eV too low.", "In r²SCAN the lowest state at a charge of −1 came from the proton's own structure, and lies 0.48 eV below the best from the other starting structures. From +1 to that state the H stays bonded to O, and one Sn–O bond lengthens from 2.05 to 2.34 Å.", "H is bonded at −1 as it is at +1, so it isn't a hydride there, and the two electrons are on the host.", "H₂ is taken as no richer than at 1000 K and 1 bar, and all else is at 0 K. Steam and hydrogen's other gaseous compounds are counted only as solids at 0 K, so in a crystal that hydrogen reduces easily the true formation energy is higher. With the Fermi level less than 2.09 eV above the valence-band top its energy is below zero, so it would form until it had pushed the Fermi level back."]}, "run_times": {"this_property": ["Our DFT code, r²SCAN single point (15 atoms, 4×4×4 k-mesh): 5 s on 4 vCPUs (Intel Xeon).", "Our DFT code, HSE06 single point with band energies (15 atoms, 3×3×3 k-mesh, bands at 1 k-point): 18 s on 16 vCPUs (AMD EPYC).", "Our DFT code, r²SCAN single point with band energies (15 atoms, 5×5×5 k-mesh, bands at 4 k-points): 10 s on 4 vCPUs (AMD EPYC).", "Our DFT code, r²SCAN DFPT Γ-point phonons, permittivity and Born charges with their ground state (15 atoms, 4×4×4 k-mesh, further k-points of its own for the field's response): 35 s on 16 vCPUs (Intel Xeon).", "pydefect, finite-size charge corrections, 13 runs: 2 to 3 s each on 4 vCPUs (AMD EPYC), summing to 37 s.", "Its runs, timed or not, include those on the perfect crystal, and any on an element, but not those behind its hull of competing phases."]}}